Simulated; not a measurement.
{"formula": "LaI", "space_group": "P6_3/mmc", "property": "phonon spectrum", "method": {"name": "harmonic phonons by finite displacements in r²SCAN+rVV10", "program": "The DFT code for the forces and phonopy 4.13 for the interpolation, with our own scripts for the force constants and sums", "known_error": "In our tests on crystals that r²SCAN makes metals without moments, the entropy at 298 K was typically 2% from the measured one and at worst 13% too low (13 crystals), the highest optical frequency at Γ, without any longitudinal shift, typically 4% and at worst 14% (14), and the zone's boundary wasn't tested."}, "notes": ["The force constants are from frozen waves at 8 distinct wavevectors, on a superlattice that is at least 15 Å across.", "The electrons are smeared by 0.15 eV, which weakens any anomaly that comes from the Fermi surface.", "The sums over the modes are given whether or not the crystal survives to each temperature, and leave out anharmonicity, thermal expansion and the electrons' part.", "The k-points can move a metal's low modes far: in our tests a denser mesh raised one by half in one metal, and made a large imaginary one real in another.", "An instability that the Fermi surface causes between the calculated wavevectors could be missed, as could a weak one to a uniform strain.", "The Debye temperature is that of a Debye spectrum with the same mean frequency, and can lie far from the usual one, which rests on the sound waves.", "The dispersion's lines are in the reciprocal axes of the conventional cell, and run from Γ up to the wave that doubles the primitive cell. A point with * is interpolated, which is least sure for the lowest branches, and can make a real mode imaginary.", "The values leave out spin–orbit coupling."], "caution": "Some of these results are doubtful; see the notes after them.", "structure": {"cell": {"a": 3.945, "c": 9.733}, "sites": [["La", "2a", 0, 0, 0], ["I", "2c", "1/3", "2/3", 0.25]], "relaxed_in": "r²SCAN+rVV10", "starting_structure": "a measured one from the Crystallography Open Database"}, "values": {"has_imaginary_modes": false, "highest_frequency_cm-1": 139, "optical_frequencies_at_gamma_cm-1": [79, 79, 80, 80, 106, 106, 106, 107, 139], "frequencies_at_zone_boundary_cm-1": {"A": [44, 44, 44, 44, 60, 60, 100, 100, 100, 100, 132, 132], "M": [63, 69, 85, 91, 95, 98, 102, 106, 111, 115, 124, 137], "L": [76, 76, 77, 77, 93, 93, 108, 108, 112, 112, 132, 132]}, "dispersion_cm-1": {"(ζ, 0, 0)": {"ζ = 0": [0, 0, 0, 79, 79, 80, 80, 106, 106, 106, 107, 139], "ζ = 1/8*": [25, 32, 43, 76, 80, 81, 82, 107, 109, 113, 114, 138], "ζ = 1/4": [47, 60, 74, 75, 84, 87, 87, 109, 113, 118, 126, 135], "ζ = 3/8*": [63, 66, 85, 88, 90, 92, 94, 111, 114, 115, 129, 134], "ζ = 1/2": [63, 69, 85, 91, 95, 98, 102, 106, 111, 115, 124, 137]}, "(ζ, ζ, 0)": {"ζ = 0": [0, 0, 0, 79, 79, 80, 80, 106, 106, 106, 107, 139], "ζ = 1/6*": [55, 68, 76, 81, 81, 85, 93, 110, 114, 120, 129, 133], "ζ = 1/4": [76, 80, 80, 83, 95, 99, 105, 113, 114, 117, 125, 134], "ζ = 1/3*": [74, 84, 84, 96, 96, 111, 112, 112, 113, 113, 118, 135], "ζ = 1/2": [63, 69, 85, 91, 95, 98, 102, 106, 111, 115, 124, 137]}, "(0, 0, ζ)": {"ζ = 0": [0, 0, 0, 79, 79, 80, 80, 106, 106, 106, 107, 139], "ζ = 1/8*": [12, 12, 16, 72, 72, 86, 86, 97, 106, 106, 115, 138], "ζ = 1/4*": [23, 23, 31, 63, 63, 86, 92, 92, 105, 105, 122, 137], "ζ = 3/8*": [34, 34, 46, 54, 54, 73, 96, 96, 103, 103, 128, 135], "ζ = 1/2": [44, 44, 44, 44, 60, 60, 100, 100, 100, 100, 132, 132]}}, "density_of_states": {"bin_width_cm-1": 10, "percent_of_modes": [0, 0, 0, 1, 2, 3, 8, 11, 11, 14, 16, 16, 5, 11]}, "mean_frequency_cm-1": 97, "mean_frequency_by_element_cm-1": {"La": 96, "I": 97}, "debye_temperature_of_the_mean_frequency_K": 185, "widest_gap_cm-1": 0, "zero_point_energy_meV_per_atom": 17.9, "vibrational_free_energy_meV_per_atom": {"50 K": 17, "100 K": 10, "200 K": -20, "298 K": -61, "600 K": -233, "1000 K": -520}, "vibrational_entropy_J_per_K_mol_atoms": {"50 K": 7.3, "100 K": 19.7, "200 K": 35.5, "298 K": 45.2, "600 K": 62.5, "1000 K": 75.2}, "isochoric_heat_capacity_J_per_K_mol_atoms": {"50 K": 13.7, "100 K": 21.2, "200 K": 23.9, "298 K": 24.5, "600 K": 24.8, "1000 K": 24.9}, "isochoric_specific_heat_at_298_K_J_per_g_K": 0.184, "mean_on_site_force_constant_N_per_m": {"La": 80, "I": 75}, "rms_displacement_along_one_axis_at_298_K_Å": {"La": 0.089, "I": 0.092}, "rms_displacement_along_one_axis_at_0_K_Å": {"La": 0.037, "I": 0.039}, "rms_displacement_by_axis_at_298_K_Å": {"La": {"c": 0.081, "perpendicular to c": 0.093}, "I": {"c": 0.089, "perpendicular to c": 0.093}}}, "ground_state": {"method": "r²SCAN+rVV10", "program": "dft", "energy_above_hull_meV_per_atom": 0, "magnetic_order": "none"}, "notes_on_the_results": {"notes": ["The zone's boundary is listed only where a wave doubles the cell. The softest mode there has 52% of its kinetic energy on La and 48% on I, and moves the atoms mostly perpendicular to c.", "The spectrum has no gap wider than 6 cm⁻¹.", "It's calculated as a metal, without LO–TO splitting, so if the real crystal has a gap, the top of each band of modes may be too low."]}, "run_times": {"this_property": ["r²SCAN+rVV10 single point (4 atoms, 1,536 k-points): 18 s on 4 vCPUs (Intel Xeon).", "r²SCAN+rVV10 single point, 18 runs: from 18 s (4 atoms, 1,536 k-points) to 4.3 min (16 atoms, 384 k-points) on 16 vCPUs, summing to 35 min.", "phonopy, phonon spectrum and thermal properties from given force constants (4 atoms): 2 s on 4 vCPUs (AMD EPYC).", "phonopy, phonon density of states from given force constants (4 atoms): 2 s on 4 vCPUs (AMD EPYC).", "phonopy, phonon dispersion from given force constants (4 atoms): 1 s on 4 vCPUs (AMD EPYC).", "Together these used 9.3 vCPU-hours."]}}